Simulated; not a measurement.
{"series": "infrared bands: on several surfaces: MoOCl₄ binds at X–H and loses Cl as HCl", "what_changes": "the surface", "about": "These values are gathered from the members' own records, and the series may have further members that aren't given here. A pair of members is compared in the methods that have both. The methods disagree on it if two put it in opposite orders, each by more than any stated margin, and it's otherwise too close to tell if one is within that margin. Signs are counted likewise. A percentage is null where the mean size is within the margin. Agreement between methods doesn't show that they're right.", "quantities": [{"quantity": "the harmonic wavenumber of the highest heavy-atom stretch of O on M, after the step, in cm⁻¹", "methods_and_checks": [{"for": ["Si(100)-(2×1), with one H on each dimer atom"], "about": "Plane-wave PAW DFT on slabs in VASP 6.6.1, with each method's force constants at its own minimum, for the atoms around the named group alone. In the quantity's name, M stands for an added group's central atom, A for one of the face's own atoms other than C, N, O or a chalcogen, and Hal for a halogen. A mean is over r²SCAN+rVV10's modes of that motion, by our code's assignment, whatever their phase or intensity, so neither it nor a highest mode need be where a member's band peaks. The other methods' modes are matched to those. Anharmonicity, which these values lack, lowers a stretch of H by about 4%, or more if it's hydrogen-bonded. Against 31 measured bands of groups on semiconductors, r²SCAN+rVV10's wavenumbers (with anharmonicity for stretches of H, and otherwise harmonic) are a median 0.6% off, or 12 cm⁻¹, with 12 too high. 30 are within 6%, and the worst is 7% off. Of 23 differences of 20 cm⁻¹ or more between like bands, 23 have the right sign, and their median error is 30%. That passed our marks, which were a median of 2.5%, nine in ten within 6%, four signs in five, and differences to 50%."}, {"for": ["hydroxylated monoclinic HfO₂(-111), with 2.3 terminal OH and 2.3 bridging OH per nm²", "hydroxylated α-Al₂O₃(0001), with 15.3 bridging OH per nm²", "α-cristobalite SiO₂(101) with 4.9 single silanols per nm²"], "about": "Plane-wave PAW DFT on slabs in VASP 6.6.1, with each method's force constants at its own minimum, for the atoms around the named group alone. In the quantity's name, M stands for an added group's central atom, A for one of the face's own atoms other than C, N, O or a chalcogen, and Hal for a halogen. A mean is over r²SCAN+rVV10's modes of that motion, by our code's assignment, whatever their phase or intensity, so neither it nor a highest mode need be where a member's band peaks. The other methods' modes are matched to those. Anharmonicity, which these values lack, lowers a stretch of H by about 4%, or more if it's hydrogen-bonded. Against 27 measured bands of groups on oxides and nitrides, mostly as powders or films, r²SCAN+rVV10's wavenumbers (with anharmonicity for stretches of H, and otherwise harmonic) are a median 1.5% off, or 27 cm⁻¹, with 11 too high. 25 are within 6%, and the worst is 9% off. Of 24 differences of 20 cm⁻¹ or more between like bands, 19 have the right sign, and their median error is 60%. 2 more measured bands couldn't be matched with a calculated one. 1 hadn't finished, and couldn't turn the verdict. That missed our marks, which were a median of 2.5%, nine in ten within 6%, four signs in five, and differences to 50%."}], "members": [{"member": "Si(100)-(2×1), with one H on each dimer atom", "note": "Here it's the highest heavy-atom stretch of O on Mo.", "r²SCAN+rVV10": 1014.0, "rev-vdW-DF2": 981.0, "PBEsol": 1001.0}, {"member": "hydroxylated monoclinic HfO₂(-111), with 2.3 terminal OH and 2.3 bridging OH per nm²", "note": "Here it's the highest heavy-atom stretch of O on Mo. Its own record lists a doubt.", "r²SCAN+rVV10": 1015.0, "rev-vdW-DF2": 982.0, "PBEsol": 996.0}, {"member": "hydroxylated α-Al₂O₃(0001), with 15.3 bridging OH per nm²", "note": "Here it's the highest heavy-atom stretch of O on Mo.", "r²SCAN+rVV10": 1006.0, "rev-vdW-DF2": 973.0, "PBEsol": 990.0}, {"member": "α-cristobalite SiO₂(101) with 4.9 single silanols per nm²", "note": "Here it's the highest heavy-atom stretch of O on Mo.", "r²SCAN+rVV10": 1057.0, "rev-vdW-DF2": 1019.0, "PBEsol": 1038.0}], "agreement": {"margin": 10.0, "all methods": {"on_each_member's_sign": {"agree": 4, "disagree": 0}, "on_each_pair's_order": {"agree": 3, "disagree": 0, "too_close_to_tell": 3}}, "rev-vdW-DF2 against r²SCAN+rVV10": {"on_each_member's_sign": {"agree": 4, "disagree": 0}, "on_each_pair's_order": {"agree": 3, "disagree": 0, "too_close_to_tell": 3}, "mean_difference": -34.2, "mean_absolute_difference_as_percent_of_the_mean_size": 3.3, "mean_absolute_difference_in_changes_between_members_as_percent_of_their_mean_size": 9.7}, "PBEsol against r²SCAN+rVV10": {"on_each_member's_sign": {"agree": 4, "disagree": 0}, "on_each_pair's_order": {"agree": 3, "disagree": 0, "too_close_to_tell": 3}, "mean_difference": -16.8, "mean_absolute_difference_as_percent_of_the_mean_size": 1.6, "mean_absolute_difference_in_changes_between_members_as_percent_of_their_mean_size": 13.6}}}]}